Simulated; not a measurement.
{"formula": "MnZn5", "space_group": "Cmmm", "property": "electric field gradients and quadrupole couplings", "method": {"name": "r²SCAN", "program": "dft", "known_error": "In our tests on 74 crystals, none a known magnet or with a U, 83 quadrupole couplings lay typically 10% from the measured ones, but small ones can be far off, and in four salts with nearly degenerate d orbitals Fe's Mössbauer splittings were mostly 1.6 to 3 times too large."}, "notes": ["The gradients are for atoms at rest. Vzz is the tensor's principal value of largest size. A coupling is the size of eQVzz/h, for the isotope's tabulated quadrupole moment Q (Stone, IAEA, INDC(NDS)-0833, 2021). A site's number counts its element's sites in the structure's order.", "The gradients are those of the magnetic state, whose order, uneven filling of the orbitals or slight distortion can give a site a gradient or an asymmetry that the structure's symmetry forbids. Where it makes a site's atoms differ, the largest is given. An NQR line leaves out the hyperfine field of that order, which would split it.", "The remaining notes are on the crystal's structure and ground state.", "A non-collinear magnetic order, of which none was calculated, may be lower.", "r²SCAN can give a metal moments that are too large, or that the real one lacks, and can choose the wrong order."], "caution": "Some of these results are doubtful; see the notes after them.", "values": {"sites": {"Mn": {"Vzz_1e21_V_per_m2": 1.52, "asymmetry": 0.17, "Vzz_axis": "along a", "isotope": "55Mn", "quadrupole_coupling_size_MHz": 12.1, "highest_NQR_line_MHz": 3.62}, "Zn1": {"Vzz_1e21_V_per_m2": 2.59, "asymmetry": 0.14, "isotope": "67Zn", "quadrupole_coupling_size_MHz": 7.63, "highest_NQR_line_MHz": 2.28}, "Zn2": {"Vzz_1e21_V_per_m2": 1.13, "asymmetry": 0.24, "isotope": "67Zn", "quadrupole_coupling_size_MHz": 3.34, "highest_NQR_line_MHz": 0.99}, "Zn3": {"Vzz_1e21_V_per_m2": 1.87, "asymmetry": 0.16, "isotope": "67Zn", "quadrupole_coupling_size_MHz": 5.51, "highest_NQR_line_MHz": 1.64}}}, "structure": {"cell": {"a": 3.804, "b": 11.488, "c": 3.83}, "sites": [["Mn", "2a", 0, 0, 0], ["Zn", "2c", 0.5, 0, 0.5], ["Zn", "4i", 0, 0.3305, 0], ["Zn", "4j", 0, 0.1644, 0.5]], "relaxed_in": "r²SCAN", "starting_structure": "a calculated one from the Alexandria database"}, "ground_state": {"method": "r²SCAN", "program": "dft", "energy_above_hull_meV_per_atom": 8, "magnetic_order": "antiferromagnetic"}, "notes_on_the_results": {"notes": ["At Mn, a coarser mesh of k-points changes the gradient by 5%.", "By Löwdin's projections, Mn's d orbitals hold 5.91 electrons, and dxy + dx²−y² − (dxz + dyz)/2 − dz² is +0.10, with z along the axis of Vzz. These counts move charge from anions to cations, so they compare only between sites with like neighbours, and to about 0.03 electron. A positive imbalance makes Vzz more positive, but uneven p orbitals, which aren't counted, often outweigh it.", "At Zn1, Zn2 and Zn3, a coarser mesh of k-points may change the gradient by up to a quarter, or by 0.04 × 10²¹ V/m² where it is small.", "The remaining notes are on the crystal's structure and ground state.", "Against the structure on which the magnetic orders were first compared, the lowest one's relaxation strains the crystal by up to 1.3%."]}, "run_times": {"this_property": ["r²SCAN single point with electric field gradients, 2 runs (12 atoms, spin-polarised): 17 s (540 k-points) and 35 s (1,152 k-points) on 16 vCPUs (AMD EPYC).", "r²SCAN single point (12 atoms, 540 k-points, spin-polarised): 29 s on 16 vCPUs (AMD EPYC).", "Together these used 22 vCPU-minutes."]}}